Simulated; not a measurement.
{"formula": "RbNa(O2)2", "space_group": "P-1", "property": "magnetic ground state among collinear orders", "method": {"name": "r²SCAN", "program": "dft", "known_error": "On insulators without a U in our tests, it told rightly whether a magnet has a net moment or is an antiferromagnet in 124 of 135, missed measured ordered moments by 0.4 μB on average, and gave an order to 9 of 22 that really have none. Its competing phases and elements may have used any of our builds. Put on one zero, their energies agreed within 0.13 meV per atom in nine of ten, but about one magnetic run in fifty ended in another state."}, "notes": ["The moments are spins alone, and a site's is that within a sphere whose radius is about 0.4 of its atom's shortest bond.", "A label such as O4 counts that element's sites, in the structure's order.", "Where the moments lie on non-metals, the gap in r²SCAN can be far narrower than a hybrid functional's."], "caution": "Some of these results are doubtful; see the notes after them.", "structure": {"cell": {"a": 4.361, "b": 6.748, "c": 7.326, "alpha": 101.63, "beta": 98.33, "gamma": 101.19}, "sites": [["Rb", "2i", 0.2411, 0.2463, 0.4564], ["Na", "2i", 0.1957, 0.7749, 0.0533], ["O", "2i", 0.1257, 0.5875, 0.2967], ["O", "2i", 0.2222, 0.0432, 0.8629], ["O", "2i", 0.2543, 0.4753, 0.1694], ["O", "2i", 0.375, 0.9898, 0.7222]], "relaxed_in": "r²SCAN", "starting_structure": "a calculated one from the Alexandria database"}, "values": {"magnetic_order": "ferromagnetic", "kind_of_order_is_decided_in_this_method": false, "net_moment_μB_per_formula_unit": 2.0, "magnetisation_T": 0.23, "site_moments_μB": {"O4": 0.32, "O1": 0.33, "O2": 0.32, "O3": 0.32}}, "ground_state": {"method": "r²SCAN", "program": "dft", "energy_above_hull_meV_per_atom": 37}, "notes_on_the_results": {"notes": ["By their coarse meshes of k-points, the list's energies can be several meV off.", "The crystal's relaxation began in space group C2/m with 6 atoms in the primitive cell, and didn't keep that symmetry.", "The magnetic order is undecided, since the lowest states are too close to rank with confidence. One of them has opposed spins and no net moment, and the values are for another.", "This is the lowest state found from 30 collinear starts. The list's distances and energies, per O, are from rougher runs with fewer k-points, on one structure from earlier in the search, far from the final one. With the two compared states relaxed and with the full k-points, the best other state lies 0.5 meV per O higher. The gap depends on the order: in r²SCAN and on the same k-points, another state, with opposed spins and no net moment, has a gap that is 0.26 eV wider. The list leaves out further states, from +2.2 up.", "Parallel spins gain 6.0 meV per O by a distortion that changes the crystal's symmetry, to which an opposed order led, and the comparison allows for that."]}}